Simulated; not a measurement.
{"formula": "Sn2Se3", "space_group": "P-3m1", "property": "plasma frequency and Fermi velocity", "method": {"name": "r²SCAN+rVV10", "program": "The DFT code and BoltzTraP2 26.3.1", "known_error": "In our tests on 28 metals, its plasma frequencies missed the measured ones by 13% in the median and were mostly too high, most of all in the magnets Fe and FeSn, at 1.7 and 2.6 times the measured."}, "notes": ["BoltzTraP2 interpolated the bands from 1103 irreducible k-points. The sums over the Fermi surface are at 300 K, without spin–orbit coupling. The plasma frequency is Drude's, unscreened. All electrons are taken to have one mean free path λ, which isn't calculated. Correlations that make electrons heavier are left out."], "caution": "The crystal's structure or ground state is in some doubt; see the notes after the results.", "values": {"plasma_frequency_eV": 2.89, "rms_fermi_velocity_1e5_m_per_s": 5.11, "resistivity_times_mean_free_path_1e-16_ohm_m2": 31.7, "lowest_plasma_frequency_eV": 2.54, "highest_plasma_frequency_eV": 3.05, "resistivity_times_mean_free_path_along_best_axis_1e-16_ohm_m2": 29.0, "resistivity_times_mean_free_path_along_worst_axis_1e-16_ohm_m2": 38.7}, "structure": {"cell": {"a": 3.993, "c": 9.462}, "sites": [["Sn", "2d", "1/3", "2/3", 0.1905], ["Se", "1a", 0, 0, 0], ["Se", "2d", "1/3", "2/3", 0.653]], "relaxed_in": "r²SCAN+rVV10", "starting_structure": "a calculated one from the Alexandria database"}, "ground_state": {"method": "r²SCAN+rVV10", "program": "dft", "energy_above_hull_meV_per_atom": 24, "magnetic_order": "none"}, "notes_on_the_results": {"notes": ["The plasma frequency is 3.05 eV in the ab plane and 2.54 along c, with a root mean square of 2.89.", "The resistivity times λ is 29.0 × 10⁻¹⁶ Ω m² in the ab plane and 38.7 along c, with a harmonic mean of 31.7.", "The remaining notes are on the crystal's structure and ground state.", "Another structure of this formula, one built by analogy with a form of Sn₂S₃, in space group Pnma, lies 19 meV per atom below the crystal."]}, "run_times": {"this_property": ["r²SCAN+rVV10 single point with band energies (5 atoms, 450 k-points, bands at 69 k-points): 13 s on 4 vCPUs (AMD EPYC).", "r²SCAN+rVV10 single point with band energies, 6 runs (5 atoms, 450 k-points): from 6 s (bands at 320 k-points) to 12 s (bands at 1,103 k-points) on 16 vCPUs (AMD EPYC), summing to 50 s.", "BoltzTraP2, band interpolation and Boltzmann transport, 4 runs (5 atoms, 2 bands): from 4 s (69 irreducible k-points) to 11 s (1,103 irreducible k-points) on 4 vCPUs (AMD EPYC), summing to 24 s.", "Together these used 16 vCPU-minutes."]}}